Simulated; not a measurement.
{"formula": "CaCl2", "space_group": "P4_2/mnm", "property": "relaxed structure and ground state", "method": {"name": "AM05", "program": "VASP 6.6.1", "in_general": "The crystal is relaxed with density functional theory in VASP, a plane-wave PAW code, using AM05, a GGA functional, with spin. DFT starts from a learned potential's guess (PET-MAD or PET-OMat) where that lies near the starting structure, and from the starting structure too where the guess goes far. A few collinear magnetic orders are tried wherever a moment survives, and the relaxation keeps the starting symmetry unless such an order lowers it. All this is at 0 K, for perfectly ordered crystals, without zero-point energy, spin–orbit coupling, a Hubbard U or long-range dispersion forces. VASP gives the energies, forces and stresses, and our own optimiser moves the atoms and the cell, with the stress corrected for the finite cutoff."}, "structure": {"cell": {"a": 6.401, "c": 4.161}, "sites": [["Ca", "2a", 0, 0, 0], ["Cl", "4f", 0.3039, 0.3039, 0]], "relaxed_in": "AM05", "starting_structure": "a measured one from the Crystallography Open Database", "before_relaxation": {"space_group": "Pnnm", "cell": {"a": 6.24, "b": 6.43, "c": 4.2}, "sites": [["Ca", "2a", 0, 0, 0], ["Cl", "4g", 0.275, 0.325, 0]]}}, "values": {"volume_Å3_per_atom": 28.41, "density_g_per_cm3": 2.16, "band_gap_eV": 5.32, "least_direct_gap_eV": 5.32, "magnetic_order": "none"}, "measured": ["Measured at an unlisted temperature, in space group Pnnm: a = 6.240 Å, b = 6.430 Å and c = 4.200 Å (Zeitschrift für Kristallographie 90, 374, 1935; COD 1011280). Cells that old were often given in kX units, and so may be 0.2% too short. The relaxed volume is 1.2% larger. The relaxed crystal is more symmetric than the measured one: its cell's shape differs by strains of up to 2.2%, and its atoms are displaced by up to 0.23 Å."], "notes_on_the_results": {"notes": ["Relaxed CaCl₂: space group P4_2/mnm, 6 atoms in the primitive cell, 28.41 Å³ per atom, 2.16 g/cm³", "The crystal began in space group Pnnm with 6 atoms in the primitive cell, and ended within 0.03 Å of this higher symmetry.", "Neighbours: Ca has 6 Cl (4 at 2.73 and 2 at 2.75 Å) [CaCl₆ octahedron, angles 81 to 99°]. Cl has 3 Ca (2 at 2.73 and 1 at 2.75 Å).", "Elemental Cl couldn't be calculated in AM05, so there is no formation energy.", "Magnetism: no moments survive from a start with parallel spins.", "Band gap (AM05): 5.32 eV, direct, at Γ."]}, "run_times": {"this_calculation": ["VASP, AM05 single point (6 atoms, 24 k-points, spin-polarised, light settings): 20 s on 16 vCPUs (Intel Xeon).", "The learned potential PET-OMat, finite-difference Hessian to precondition DFT's relaxation, 3 runs (6 atoms): 10 to 13 s each on 4 vCPUs (AMD EPYC), summing to 35 s.", "VASP, AM05 relaxation, 3 runs (6 atoms): from 25 s (24 k-points, 3 steps) to 1.9 min (128 k-points, 5 steps) on 16 vCPUs, summing to 3.3 min.", "VASP, AM05 single point with band energies (6 atoms, 54 k-points, bands at 107 k-points): 30 s on 16 vCPUs (AMD EPYC).", "Together these used 68 vCPU-minutes."]}}